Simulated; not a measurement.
{"formula": "UO2(H2AsO4)2·H2O", "space_group": "C2/c", "property": "Seebeck coefficient against doping and temperature", "of": {"carriers": "electrons"}, "method": {"name": "Boltzmann equation at a constant relaxation time, on r²SCAN's bands with spin–orbit coupling and without rVV10", "program": "The DFT code and BoltzTraP2 26.3.1", "known_error": "In our only tests with gaps over 1 eV in r²SCAN, on three oxides and TiCoSb, whose gaps reach 2.2 eV, it fell short of all 14 measured coefficients, typically by a third."}, "notes": ["BoltzTraP2 interpolated the bands from 33 k-points that symmetry leaves distinct, and misses further points near the edges by about 1 meV.", "Each mass is that of one parabolic band with as many electrons and the same conductivity or Seebeck coefficient.", "While one sign of carrier conducts, the coefficient depends on how the relaxation time changes with energy, and not on its length. The second set of values has scattering in proportion to the density of states, which in doped crystals missed measurements by more, nearly always falling short, and sometimes had the wrong sign.", "Doping only moves the Fermi level in the static crystal's bands, which is crude at 10²¹ per cm³. Phonon drag and polarons are left out, and whether the crystal can be so doped or so heated isn't calculated.", "The remaining notes are on the crystal's structure and ground state.", "Where empty 5f levels set the gap, that in r²SCAN+rVV10 can be far narrower than a hybrid functional's, and we haven't tested it against measurement.", "With spin–orbit coupling a gap in r²SCAN+rVV10 is usually too narrow, so it needn't be nearer the real one than the gap without."], "caution": "Some of these results are doubtful; see the notes after them.", "structure": {"cell": {"a": 13.091, "b": 8.765, "c": 8.896, "beta": 125.12}, "sites": [["U", "4e", 0, 0.1519, 0.25], ["H", "8f", 0.028, 0.1883, 0.6917], ["H", "8f", 0.0986, 0.399, 0.0815], ["H", "8f", 0.2432, 0.1081, 0.2207], ["As", "8f", 0.1861, 0.4935, 0.94], ["O", "4e", 0, 0.8758, 0.25], ["O", "8f", 0.0541, 0.1546, 0.4853], ["O", "8f", 0.0726, 0.4122, 0.9526], ["O", "8f", 0.1243, 0.364, 0.2859], ["O", "8f", 0.1998, 0.0536, 0.3488], ["O", "8f", 0.2297, 0.3515, 0.8566]], "relaxed_in": "r²SCAN+rVV10", "starting_structure": "a calculated one from the Materials Project"}, "values": {"net_doping_per_cm3": [1e+18, 1e+19, 1e+20, 1e+21], "seebeck_coefficient_microvolt_per_K": {"300 K": [-791, -593, -394, -188], "600 K": [-807, -608, -409, -205], "900 K": [-818, -620, -421, -218]}, "seebeck_coefficient_with_scattering_by_density_of_states_microvolt_per_K": {"300 K": [-799, -601, -402, -197], "600 K": [-816, -617, -418, -215], "900 K": [-828, -630, -431, -229]}, "seebeck_coefficient_by_axis_microvolt_per_K": {"best conducting": {"300 K": [-790, -592, -393, -186], "600 K": [-803, -605, -406, -201], "900 K": [-814, -615, -416, -213]}, "second": {"300 K": [-812, -614, -415, -213], "600 K": [-863, -665, -466, -268], "900 K": [-873, -675, -476, -276]}, "third": {"300 K": [-796, -598, -399, -194], "600 K": [-837, -638, -440, -240], "900 K": [-852, -654, -455, -255]}}, "conductivity_over_relaxation_time_1e18_per_ohm_m_s": {"300 K": [0.00011, 0.0011, 0.011, 0.097], "600 K": [5.2e-05, 0.00052, 0.0052, 0.048], "900 K": [3.3e-05, 0.00033, 0.0033, 0.03]}, "conductivity_over_relaxation_time_by_axis_1e18_per_ohm_m_s": {"best conducting": {"300 K": [0.00031, 0.0031, 0.03, 0.27], "600 K": [0.00015, 0.0015, 0.014, 0.13], "900 K": [9.1e-05, 0.00091, 0.009, 0.083]}, "second": {"300 K": [9.7e-06, 9.7e-05, 0.00096, 0.0088], "600 K": [6.6e-06, 6.6e-05, 0.00065, 0.0063], "900 K": [5.4e-06, 5.4e-05, 0.00054, 0.0053]}, "third": {"300 K": [8.3e-06, 8.3e-05, 0.00082, 0.0074], "600 K": [4.6e-06, 4.6e-05, 0.00046, 0.0043], "900 K": [3.4e-06, 3.4e-05, 0.00034, 0.0033]}}, "fermi_level_above_the_conduction_band_bottom_eV": {"300 K": [-0.22, -0.16, -0.1, -0.04], "600 K": [-0.46, -0.34, -0.22, -0.1], "900 K": [-0.71, -0.53, -0.35, -0.17]}, "conductivity_mass_in_electron_masses": {"300 K": [260, 260, 260, 290], "600 K": [540, 540, 540, 590], "900 K": [850, 850, 850, 930]}, "seebeck_mass_in_electron_masses": {"300 K": [10, 10, 9.9, 8.6], "600 K": [5.7, 5.6, 5.6, 5.0], "900 K": [4.1, 4.1, 4.1, 3.7]}, "highest_power_factor_over_relaxation_time_1e10_W_per_m_K2_s": {"300 K": 0.34, "600 K": 0.2, "900 K": 0.14}, "doping_at_that_power_factor_per_cm3": {"300 K": 9e+20, "600 K": 1e+21, "900 K": 1e+21}, "seebeck_coefficient_at_that_power_factor_microvolt_per_K": {"300 K": -202, "600 K": -205, "900 K": -218}, "gap_of_these_bands_eV": 2.55}, "ground_state": {"method": "r²SCAN+rVV10", "program": "dft", "energy_above_hull_meV_per_atom": 0, "magnetic_order": "none"}, "notes_on_the_results": {"notes": ["The electrons are so heavy that they may hop rather than move in bands, which the calculation assumes.", "The bands have a gap of 2.55 eV, against a gap of 2.87 eV without spin–orbit coupling. r²SCAN puts empty f bands too low and filled ones too high, so these results would be unreliable if the narrow f bands of U lay near a band edge, which this calculation doesn't tell.", "Within 0.3 eV of their bottom, the conduction bands have minima at the zone-boundary point k = (1, 0, 0) (one valley), at the zone-boundary point k = (0, 0, 0.5) (one valley, 0.02 eV higher), at the zone-boundary point k = (1, 0, 0) (one valley, 0.12 eV higher) and at the zone-boundary point k = (0.5, 0.5, 0) (one valley, 0.13 eV higher). Here k is in the reciprocal axes of the conventional cell. Valleys with a barrier of under 15 meV between them count as one.", "The electrons are so heavy that their band is probably the f band of U, so these values are unreliable.", "The values without an axis are for grains of all orientations side by side. In so low a symmetry the axes are the conductivity's principal ones, which are found anew at each doping and temperature. It can conduct under 5% as well along the second and along the third as it does at best, so the coefficient there is of little use.", "The highest power factor is sought among the dopings of 10¹⁷ to 10²¹ per cm³ that give the coefficient the carriers' own sign, and leave the Fermi level within 0.5 eV of the gap. At 600 and 900 K it is still rising at one of those limits."]}, "run_times": {"this_property": ["r²SCAN single point (40 atoms, 24 k-points): 21 s on 4 vCPUs (AMD EPYC).", "r²SCAN single point (40 atoms, 100 k-points): 20 s on 16 vCPUs (AMD EPYC).", "r²SCAN single point with band energies, 2 runs (40 atoms, 24 k-points): 16 s (bands at 33 k-points) and 27 s (bands at 74 k-points) on 16 vCPUs (AMD EPYC).", "r²SCAN+SOC single point with band energies, 2 runs (40 atoms, 24 k-points): 55 s (bands at 32 k-points) and 56 s (bands at 33 k-points) on 16 vCPUs (Intel Xeon).", "BoltzTraP2, band interpolation and Boltzmann transport (40 atoms, 24 bands, 33 irreducible k-points): 5 s on 4 vCPUs (Intel Xeon).", "BoltzTraP2, band interpolation and search for valleys (40 atoms, 24 bands, 33 irreducible k-points): 2 s on 4 vCPUs (Intel Xeon).", "Together these used 48 vCPU-minutes."]}}